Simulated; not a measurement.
{"formula": "KCdSb", "space_group": "P4/nmm", "property": "point defect", "of": {"defect": "Cd vacancy"}, "method": {"name": "HSE06 supercell at one k-point, with the atoms held where r²SCAN+rVV10 left them after a search in PBEsol, and corrected for its size", "program": "VASP 6.6.1, with our DFT code for the band gap and the permittivities, and pydefect 0.10.1 for the correction", "known_error": "This sort of defect wasn't checked systematically, but donors' levels deeper than 0.1 eV were 0.3 eV from measured ones on average, and anion vacancies' 0.5 eV; those tests had no host whose gap r²SCAN closes."}, "notes": ["At a charge of 0 or above, the vacancy's holes can bond the anions around it in many ways. So further starting structures brought those anions together, or moved one towards the empty site. The most promising new structures, if any, were also relaxed in r²SCAN+rVV10, and count where it finds them clearly lower. A still lower one isn't ruled out.", "A shallow level's depth isn't the hybrid's own, since the model takes its mass and permittivity from the study in r²SCAN.", "The remaining notes are on the crystal's structure and ground state.", "A real form can lie above another if it is made at high pressure or temperature. DFT can also misrank two forms, as r²SCAN puts rutile above anatase, and hcp Co above bcc."], "caution": "Some of these results are doubtful; see the notes after them.", "structure": {"origin_choice": 2, "cell": {"a": 4.786, "c": 8.218}, "sites": [["K", "2c", 0.25, 0.25, 0.3431], ["Cd", "2a", 0.75, 0.25, 0], ["Sb", "2c", 0.25, 0.25, 0.7877]], "relaxed_in": "r²SCAN+rVV10", "starting_structure": "a calculated one from the Materials Project"}, "values": {"host_band_gap_eV": 0.37, "stable_charges": [0, -1, -2], "transition_levels": [{"charges": "0/-1", "above_valence_band_eV": 0.03, "below_conduction_band_eV": 0.34, "kind": "shallow acceptor"}, {"charges": "-1/-2", "above_valence_band_eV": 0.12, "below_conduction_band_eV": 0.25, "kind": "shallow acceptor"}]}, "ground_state": {"method": "r²SCAN+rVV10", "program": "our DFT code", "energy_above_hull_meV_per_atom": 6, "magnetic_order": "none"}, "notes_on_the_results": {"notes": ["Charges from +4 to −2 were calculated, in a supercell of 48 atoms whose images lie 12.6 Å apart. There, at one mean-value k-point, away from Γ, VASP relaxed 26 defect structures with PBEsol, and then, with r²SCAN+rVV10, the best at each charge that the defect held. A relaxation stops, often at its first step in the second functional, once it is predicted to gain under 4 meV more in the first or 8 meV in the second, and that gain is counted. One that runs out of steps may have up to 50 meV left. The size correction (after Kumagai and Oba) uses a static permittivity of 9.7 to 19.0 by axis, from our DFT code's perturbation theory with r²SCAN. That functional gives this crystal a direct gap of only 0.08 eV, so the permittivity is a rough one, from a coarse k-mesh that avoids the points of high symmetry.", "VASP then ran HSE06 on two of the defect's structures and on the perfect cell, with the atoms held. Those are the states that were stable in r²SCAN or might become so, and the hybrid hasn't tested any other charge. The valence-band top is the perfect cell's highest level, moved by r²SCAN's step from its k-point to the true top, and the gap of 0.4 eV is HSE06's by our DFT code. Spin–orbit coupling is left out, and may narrow that gap by up to a few tenths of an eV.", "As the Fermi level rises through the gap, the defect's charge goes from 0 to −1, then −2. (0/−1) is shallow: no deeper state of its hole was found, and a hydrogen-like model with a calculated band mass of 0.51 free-electron masses binds it by roughly 0.03 eV. (−1/−2) is shallow: no deeper state of its hole was found, and a hydrogen-like model with a calculated band mass of 0.51 free-electron masses binds it by roughly 0.12 eV. No positive state was found to be stable in the gap.", "Counting from the valence-band top, the study from r²SCAN+rVV10's energies, in the same gap, has (0/−1) shallow, about 0.03 eV from the valence-band top by a hydrogen-like model; (−1/−2) shallow, about 0.12 eV from the valence-band top by a hydrogen-like model.", "At a charge of −2, its 4 nearest Sb (at first 2.96 Å away) move about 0.1 Å outwards, and its 4 nearest Cd (at first 3.38 Å away) move about 0.15 Å inwards.", "In HSE06 some of the charge is in a band at a charge of −1, so that state is left out.", "These further numbers aren't settled. A state at a charge of −1 isn't counted, since some of the charge is in a band. If it is counted, then by HSE06's own states, at −1 and −2, (−1/−2) lies 0.11 eV above the valence-band top. The energy of so spread a hole depends on the cell. At its one k-point, the perfect crystal's highest filled level lies 0.48 eV below the valence-band top, and the hole gains up to 0.09 eV by exchange with itself.", "In r²SCAN+rVV10 the crystal's bands meet or nearly do, so its step to the valence-band top is rough.", "The remaining notes are on the crystal's structure and ground state.", "The crystal lies 6 meV per atom above another structure of this formula, one built by analogy with a form of NaCdSb, in space group Pnma.", "In r²SCAN+rVV10, a gap as narrow as this crystal's is often half the real one, or less."]}, "run_times": {"this_property": ["Our DFT code, r²SCAN single point, 2 runs (6 atoms): 9 s (75 k-points) and 17 s (486 k-points) on 4 vCPUs.", "Our DFT code, r²SCAN single point with band energies, 4 runs (6 atoms, 256 k-points): from 11 s (bands at 4 k-points) to 20 s (bands at 126 k-points) on 4 vCPUs (AMD EPYC), summing to 58 s.", "Our DFT code, HSE06 single point with band energies, 6 runs (6 atoms, 72 k-points): from 50 s (bands at 3 k-points) to 77 s (bands at 6 k-points) on 16 vCPUs (AMD EPYC), summing to 6.1 min.", "Our DFT code, r²SCAN single point with band energies (6 atoms, 108 k-points, bands at 4 k-points): 6 s on 4 vCPUs (AMD EPYC).", "Our DFT code, r²SCAN DFPT permittivity and Born charges with their ground state (6 atoms, 75 k-points): 4.0 min on 4 vCPUs (AMD EPYC).", "Our DFT code, r²SCAN DFPT Γ-point phonons with their ground state (6 atoms, 75 k-points): 8.1 min on 4 vCPUs (AMD EPYC).", "pydefect, finite-size charge corrections, 27 runs: 2 to 3 s each on 4 vCPUs, summing to 58 s.", "Its runs, timed or not, include those on the perfect crystal, and the semilocal search for the defect's structures."]}}